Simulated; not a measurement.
{"formula": "LaPt2ZnGa", "space_group": "I-4m2", "property": "plasma frequency and Fermi velocity", "method": {"name": "r²SCAN", "program": "The DFT code and BoltzTraP2 26.3.1", "known_error": "In our tests on 28 metals, its plasma frequencies missed the measured ones by 13% in the median and were mostly too high, most of all in the magnets Fe and FeSn, at 1.7 and 2.6 times the measured."}, "notes": ["BoltzTraP2 interpolated the bands from 187 irreducible k-points. The sums over the Fermi surface are at 300 K, without spin–orbit coupling. The plasma frequency is Drude's, unscreened. All electrons are taken to have one mean free path λ, which isn't calculated. Correlations that make electrons heavier are left out."], "values": {"plasma_frequency_eV": 5.39, "rms_fermi_velocity_1e5_m_per_s": 6.41, "resistivity_times_mean_free_path_1e-16_ohm_m2": 11.3, "lowest_plasma_frequency_eV": 4.24, "highest_plasma_frequency_eV": 5.88, "resistivity_times_mean_free_path_along_best_axis_1e-16_ohm_m2": 9.35, "resistivity_times_mean_free_path_along_worst_axis_1e-16_ohm_m2": 19.6}, "structure": {"cell": {"a": 4.146, "c": 11.437}, "sites": [["La", "2a", 0, 0, 0], ["Pt", "4e", 0, 0, 0.3811], ["Zn", "2c", 0, 0.5, 0.25], ["Ga", "2d", 0, 0.5, 0.75]], "relaxed_in": "r²SCAN", "starting_structure": "a calculated one from the Alexandria database"}, "ground_state": {"method": "r²SCAN", "program": "dft", "energy_above_hull_meV_per_atom": 21, "magnetic_order": "none"}, "notes_on_the_results": {"notes": ["The plasma frequency is 5.88 eV in the ab plane and 4.24 along c, with a root mean square of 5.39. On their own k-mesh, these sums have 0.53 states per eV and atom at the Fermi level.", "The resistivity times λ is 9.35 × 10⁻¹⁶ Ω m² in the ab plane and 19.6 along c, with a harmonic mean of 11.3."]}, "run_times": {"this_property": ["r²SCAN single point with band energies, 3 runs (5 atoms, 512 k-points): from 21 s (bands at 87 k-points) to 33 s (bands at 320 k-points) on 4 vCPUs (AMD EPYC), summing to 75 s.", "BoltzTraP2, band interpolation and Boltzmann transport, 2 runs (5 atoms, 5 bands): 8 s (87 irreducible k-points) and 8 s (187 irreducible k-points) on 4 vCPUs (AMD EPYC).", "Together these used 6.1 vCPU-minutes."]}}